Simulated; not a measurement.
{"formula": "Sc4AsSe2S", "space_group": "P2/m", "property": "optical response and colour of a metal", "method": {"name": "r²SCAN", "program": "dft", "known_error": "In our tests on 21 metals, its reflectance near 633 nm missed the measured one by 4 percentage points in the median, but by 19 to 28 in copper, TiN and AuAl₂, and in an earlier test by 38 in VN."}, "notes": ["The spectrum is that of independent particles, without local fields or spin–orbit coupling. The free electrons' damping isn't calculated, but taken as 0.1 eV. The transitions between bands are smeared by 0.1 eV, and their lifetimes, which would smooth peaks and dips, are left out.", "A reflectance is a flat surface's at normal incidence, and the colour is that of its mirror reflection in daylight. They and ε are means over polarisations. The film is free-standing and has that mean ε, and the sunlight is AM1.5G. The sphere is far smaller than the wavelength, and a value for a range is a mean over photon energy. The dip is the lowest clear local minimum from 390 to 750 nm, and its place is only rough.", "The lowest plasmon is taken as the first energy at which ε₁ rises through zero with an ε₂ under 2, or under 5 if that zero is sharp. The strongest peak of energy loss can lie far higher. Over 8 eV ε₁ often grazes zero, so the plasmon can be many eV wide, and another zero could have counted. Its energy hasn't been tested against measurement."], "values": {"unscreened_plasma_energy_of_free_electrons_eV": 4.0, "least_unscreened_plasma_energy_over_polarisations_eV": 3.33, "polarisation_of_plasmon_and_onset": "in the direction in which the crystal conducts best", "lowest_plasmon_eV": 18.43, "interband_onset_eV": null, "reflectance_percent": {"450 nm": 23, "550 nm": 18, "633 nm": 27, "650 nm": 30}, "permittivity_at_633_nm": {"ε1": -0.06, "ε2": 3.7}, "dip_in_reflectance": {"wavelength_nm": 540, "reflectance_percent": 18}, "interband_ε2": {"0.5 eV": 24, "0.75 eV": 9.9, "1 eV": 16, "1.25 eV": 10, "1.5 eV": 5.9, "2 eV": 3.5, "3 eV": 5.0, "5 eV": 8.6}, "plasmonic_quality_−ε1/ε2_at_633_nm": 0.02, "colour_CIELAB": {"L*": 52, "a*": 11, "b*": -5, "C*": 12}, "sunlight_absorbed_by_an_opaque_piece_percent": 52, "daylight_through_a_10_nm_film_percent": 69, "width_of_hyperbolic_range_eV": 0.0, "absorption_of_a_small_sphere_in_water_um2_per_um3": {"400 to 700 nm": 20, "700 to 1350 nm": 17}, "mean_interband_ε2_from_800_to_2500_nm": 12}, "structure": {"cell": {"a": 6.593, "b": 3.812, "c": 6.668, "beta": 109.31}, "sites": [["Sc", "2m", 0.263, 0, 0.7734], ["Sc", "2n", 0.2481, 0.5, 0.2316], ["As", "1a", 0, 0, 0], ["Se", "1f", 0, 0.5, 0.5], ["Se", "1g", 0.5, 0, 0.5], ["S", "1e", 0.5, 0.5, 0]], "relaxed_in": "r²SCAN", "starting_structure": "a calculated one from the Alexandria database"}, "ground_state": {"method": "r²SCAN", "program": "dft", "energy_above_hull_meV_per_atom": 28, "magnetic_order": "none"}, "notes_on_the_results": {"notes": ["The free electrons' plasma energy is 4.00 eV (4.3 along b, 4.3 at 6° from a and 3.3 nearly perpendicular to the ab plane). The plasmon is given for light polarised in the direction in which the crystal conducts best. That polarisation's ε₁ first rises through zero at 1.91 eV, but with an ε₂ of 3.0 that is too damped to count as a plasmon. With such a loss a zero counts only if its width is under a fifth of its energy, and this one's width is 0.58 eV. The lowest zero that is sharp, or has little loss, is the plasmon at 18.43 eV.", "Up to 8 eV, the mean ε₂ of the transitions between bands has local peaks of 16 at 1.0 eV and 8.6 at 5.0 eV. For light polarised in the direction in which the crystal conducts best, the ε₂ of the transitions between bands is already over 1 at 0.3 eV, the lowest energy that is looked at, so no onset is given. A clear window, in which it stays under 1 just above the plasmon, is looked for only where the plasmon lies under 5 eV.", "At 633 nm, by axis, ε is −0.56 + 5.0i at 33° from c, −0.08 + 3.1i at 14° from a and 0.47 + 3.0i along b. Depending on the polarisation, the reflectance runs from 21 to 34%, a contrast of 13 points.", "Between 0.5 and 5 eV, a small sphere of it in water absorbs with its most prominent peak at 1.69 eV, where its cross-section for each volume is 44 μm² per μm³ and ε is −2.8 + 3.1i for the polarisation that absorbs most. The sphere's plasmon needs ε₁ near −3.5 and a small ε₂.", "From 7.38 eV to 8 eV, the highest that is looked at, ε₁ is negative for one polarisation and positive for another, and that is the widest of several such stretches. But to count as hyperbolic it has to be larger in size than ε₂ in both, and no such range is 0.05 eV wide. Within that stretch it comes nearest at 7.74 eV, where ε is −0.35 + 6.2i perpendicular to the ab plane and 0.35 + 6.1i along a."]}, "run_times": {"this_property": ["r²SCAN single point with independent-particle optics (8 atoms, 384 k-points, 192-point k-mesh for the optics, 117 bands, k·p interpolation between the k-points): 1.8 min on 4 vCPUs (AMD EPYC)."]}}